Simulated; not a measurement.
{"formula": "NpH2Cl8", "space_group": "C2/m", "property": "relaxed structure and formation energy", "method": {"name": "r²SCAN+rVV10", "program": "dft", "known_error": "On molecular and organic crystals with hydrogen in our tests, none with a Hubbard U, it put 14 formation energies 0.1 eV per atom below their measured enthalpies, and made volumes 5% too small, on average."}, "notes": ["A learned potential took the relaxation's first steps, and DFT finished it. No distortion of lower symmetry was looked for, except any that an order of spins or orbitals brings, so the crystal may be unstable against one.", "The values with spin–orbit coupling rest on a further run, with no atom moved and the spins started along c. All the others leave it out. With Pa to Cm we haven't tested the coupling's effect on the formation energy against measurement, and it can differ much between functionals and between programs.", "The hull is built from a list of measured and predicted phases of these elements, in the same method. Most of those were relaxed by a learned potential and then loosely by DFT, which in a few left the potential's cell as it was.", "In our tests the cohesive energies of Th to Cm missed by up to 1 eV per atom.", "The cohesive energy is relative to free atoms, and not to free molecules.", "A label such as Cl1 counts that element's sites, in the structure's order.", "The formation energy is relative to α-Np, H₂ molecules and Cl₂ molecules.", "Our list of phases has no other structure of this formula, so none was compared.", "A partly filled 5f shell has several states in r²SCAN, and a calculation can end in one that is up to 0.1 eV per atom above the lowest, with another gap and another ranking of the magnetic orders.", "The moments on neptunium are the spins alone, without the orbital moment, which opposes the spin and is usually as large or larger. The real moments on neptunium, and their order, may be quite different, or they may vanish.", "Neptunium has no stable isotope, so this crystal is radioactive.", "With spin–orbit coupling a gap in r²SCAN+rVV10 is usually too narrow, so it needn't be nearer the real one than the gap without.", "r²SCAN+rVV10 can choose the wrong magnetic order, or give one to a crystal that really has none."], "caution": "Some of these results are doubtful; see the notes after them.", "values": {"formation_energy_eV_per_atom": -1.25, "energy_above_hull_meV_per_atom": 22, "cohesive_energy_eV_per_atom": 3.08, "band_gap_eV": 1.56, "gap_is_direct": false, "least_direct_gap_eV": 1.57, "density_g_per_cm3": 3.14, "volume_Å3_per_atom": 25.16, "magnetic_order": "ferromagnetic", "kind_of_order_is_decided_in_this_method": false, "net_moment_μB_per_formula_unit": 1.0, "formation_energy_with_spin_orbit_eV_per_atom": -1.269, "band_gap_with_spin_orbit_eV": 1.36, "dimensions_of_bonding": 0, "is_polar": false, "nearest_neighbours_Å": {"H–Cl": 1.29, "Np–Cl": 2.44}, "neighbours": {"Np": "6 Cl (2 at 2.44 and 4 at 2.45 Å) [NpCl₆ octahedron]", "H": "1 Cl at 1.29 Å, facing 2 Cl at 2.68 Å (Cl–H···Cl 140°)", "Cl1": "1 Np at 2.44 Å", "Cl2": "1 H at 1.29 Å", "Cl3": "1 Np at 2.45 Å"}, "lowest_mixture_of_other_formulas": [{"formula": "NpCl6", "space_group": "P-3m1", "share_of_atoms": 0.636, "formation_energy_eV_per_atom": -1.637, "structure_is_by_analogy": true}, {"formula": "HCl", "space_group": "Cmc2_1", "share_of_atoms": 0.364, "formation_energy_eV_per_atom": -0.632, "structure_is_from": "the Materials Project"}], "energy_above_that_mixture_meV_per_atom": 22}, "structure": {"cell": {"a": 11.807, "b": 7.345, "c": 6.384, "beta": 89.13}, "sites": [["Np", "2a", 0, 0, 0], ["H", "4i", 0.2771, 0, 0.2837], ["Cl", "4i", 0.1239, 0, 0.6907], ["Cl", "4i", 0.3769, 0, 0.3616], ["Cl", "8j", 0.1188, 0.2351, 0.158]], "relaxed_in": "r²SCAN+rVV10", "before_relaxation": {"source": "a calculated one from the Alexandria database", "space_group": "C2/m", "cell": {"a": 12.873, "b": 8.311, "c": 7.004, "beta": 90.35}, "sites": [["Np", "2a", 0, 0, 0], ["H", "4i", 0.2716, 0, 0.2985], ["Cl", "4i", 0.1258, 0, 0.7386], ["Cl", "4i", 0.366, 0, 0.361], ["Cl", "8j", 0.1021, 0.2086, 0.1653]]}}, "notes_on_the_results": {"notes": ["Another state ties with parallel spins, which are shown by convention.", "The lowest orders that were compared lie within 1 meV per magnetic atom of each other, so in this method the crystal would order only below about 10 K, if at all, unless other pairs of spins couple more strongly.", "The strongest bonds, judged by their lengths, form separate NpCl₆ and HCl groups, and the shortest contact between those is H–Cl at 2.68 Å. Between atoms other than H it is Cl–Cl at 3.42 Å.", "The magnetic order is undecided, since the lowest states are too close to rank with confidence.", "The band gap is indirect, from the zone-boundary point k = (0, 0, 0.5) to the zone-boundary point k = (0.5, 0.5, 0). Both edges of the gap belong to the majority spin. The least direct gap within one spin lies at the zone-boundary point k = (0, 0, 0.5). r²SCAN puts the filled 5f levels of neptunium too high and the empty ones too low, so the real gap may be much wider than r²SCAN's, as it was by 1.5 to 2 eV in our tests of three dioxides. Here k is in the reciprocal axes of the conventional cell."]}, "run_times": {"relaxation_and_ground_state": ["The learned potential PET-OMat, first guess at the structure, which DFT may not use (11 atoms): 9 s on 4 vCPUs (AMD EPYC).", "r²SCAN+rVV10 single point, 6 runs (11 atoms): from 7 s (36 k-points, light settings) to 32 s (30 k-points, spin-polarised) on 4 vCPUs (AMD EPYC), summing to 1.8 min.", "r²SCAN+rVV10 single point, 23 runs (spin-polarised): from 14 s (22 atoms, 18 k-points, light settings) to 1.7 min (11 atoms, 30 k-points) on 16 vCPUs (Intel Xeon), summing to 13 min.", "r²SCAN+rVV10 relaxation, 5 runs (spin-polarised): from 29 s (11 atoms, 36 k-points, 2 steps) to 4.0 min (11 atoms, 30 k-points, 17 steps) on 16 vCPUs (Intel Xeon), summing to 8.2 min.", "r²SCAN+rVV10 single point with band energies, 2 runs (11 atoms, 6×6×6 k-mesh, spin-polarised): 30 s (bands at 75 k-points) and 40 s (bands at 32 k-points) on 16 vCPUs.", "r²SCAN+rVV10 single point with band energies (11 atoms, 24 k-points, bands at 12 k-points, spin-polarised): 21 s on 4 vCPUs (AMD EPYC).", "r²SCAN+rVV10+SOC single point with band energies, 2 runs (11 atoms, 24 k-points): 43 s (bands at 12 k-points) and 1.8 min (with a search for the band edges over many further k-points) on 16 vCPUs.", "Together these used 6.7 vCPU-hours."]}}